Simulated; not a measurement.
{"formula": "EuSbO2Cl", "space_group": "Cmcm", "property": "magnetocrystalline anisotropy and orbital moments", "method": {"name": "r²SCAN with spin–orbit coupling, in the projected form, by second variation, and then self-consistently", "program": "dft", "known_error": "On insulators of Gd and Eu in our tests, the results that passed our checks missed the measured anisotropy by up to 0.4 meV for each such atom. r²SCAN has no unique form for spins that can tilt. On 60 random magnets with small cells, in the DFT code but with older PAW data and coarser k-meshes, the spin–orbit part in its multicollinear form, which we trust less, differed from the projected form's by a median of 21%, and had the other sign for 6."}, "notes": ["These values belong to the calculated collinear order, which may well not be the real one, and another order would have others.", "A half-filled f shell has next to no orbital moment, so its own anisotropy is small. In our tests on gadolinium and on compounds of it and of europium, the results that passed our checks missed the measured anisotropy by up to 0.4 meV for each such atom in insulators, in r²SCAN, and by up to 1.8 in metals, in PBEsol. Semilocal functionals put europium's filled f levels too high, so where they come near the Fermi level the miss can be larger. In our tests on its compounds they mostly came so near that no result passed them.", "The anisotropy is for 0 K, and includes the dipolar energy. We haven't tested the orbital moments against measurements.", "The remaining notes are on the crystal's structure and ground state.", "r²SCAN can make the volume of a compound of divalent Eu 5% too small.", "r²SCAN puts europium's filled 4f states too high, so the real gap may be much wider than r²SCAN's.", "With spin–orbit coupling a gap in r²SCAN is usually too narrow, so it needn't be nearer the real one than the gap without.", "r²SCAN can choose the wrong magnetic order, or give one to a crystal that really has none."], "caution": "Some of these results are doubtful; see the notes after them.", "structure": {"cell": {"a": 5.646, "b": 11.964, "c": 5.442}, "sites": [["Eu", "4c", 0, 0.1225, 0.25], ["Sb", "4c", 0, 0.4223, 0.25], ["O", "8e", 0.2739, 0, 0], ["Cl", "4c", 0, 0.7565, 0.25]], "relaxed_in": "r²SCAN", "starting_structure": "a calculated one, made by putting other elements into a structure from the Materials Project or the Crystallography Open Database and relaxing it with the learned potential PET-OMat"}, "values": {"anisotropy_constant_MJ_per_m3": 0.18, "anisotropy_energy_meV_per_magnetic_atom": 0.1, "easy_axis": "a", "hard_axis": "b", "direction_is_clear_of_the_known_error": false, "spin_magnetisation_T": 0.89, "orbital_moments_μB": {"spins along a": {"Eu": -0.021}, "spins along c": {"Eu": -0.021}}}, "ground_state": {"method": "r²SCAN", "program": "dft", "energy_above_hull_meV_per_atom": 8, "magnetic_order": "ferromagnetic", "kind_of_order_is_decided_in_this_method": false}, "notes_on_the_results": {"notes": ["Spin–orbit coupling is added to the collinear state by second variation, and then self-consistently. In r²SCAN the spin moments within atomic spheres are Eu 6.76 μB. Without spin–orbit coupling, and on a rough k-mesh, the gap is about 0.6 eV. With the coupling, the narrowest in the self-consistent runs is 0.31 eV.", "The easiest direction comes out as a. Spins along c cost 0.104 meV per magnetic atom more, and along b, the hardest, 0.181. The barrier between the first two is K = 0.181 MJ/m³, to within about 0.013 from the k-points and their smearing. K is less than semilocal functionals can miss by for half-filled f shells, so which direction is easier isn't settled.", "In meV per magnetic atom, the energy along c less that along a is made of +0.134 from spin–orbit coupling in second variation, +0.012 from making it self-consistent and −0.043 from the dipolar fields between the atoms (without a sample's shape). Half the change in each element's spin–orbit energy is Eu −0.075, Sb +0.206, O −0.001, Cl −0.003. That splits what two elements cause together equally between them, and would add up to the first part if second order were exact.", "Orbital moments are means over a site's atoms, projected on orthogonalised (Löwdin) atomic orbitals, in second variation, and positive where parallel to the atom's spin.", "The anisotropy field 2|K|/M would be 0.51 T and the hardness 0.54, but no field, magnetic hardness or energy product is given as a value, since K's sign isn't settled.", "The dipolar part is summed over the spin density of the run without spin–orbit coupling. It leaves out each atom's field on itself, taking an atom to be all the points that lie nearest to it.", "In its projected form, r²SCAN sees the spin density only along the direction that is being tested, so a tilt of the spins away from that direction has no exchange field.", "The finest k-mesh has 720 points, with a smearing of 0.05 eV. The directions are compared by their free energies at that smearing. The PAW data and the cutoff, of 594 eV, are the defaults of the DFT code.", "The remaining notes are on the crystal's structure and ground state.", "Going by its formulas, the lowest mixture of competing phases holds more trivalent Eu than the crystal does. r²SCAN binds that ion too weakly, and so puts the crystal too low against that mixture.", "The magnetic order is undecided, since the lowest states are too close to rank with confidence."]}, "run_times": {"this_property": ["r²SCAN single point (10 atoms, 90 k-points, spin-polarised): 6 s on 16 vCPUs (Intel Xeon).", "NumPy and SciPy, dipolar sum over the spin density: 3 s on 16 vCPUs (Intel Xeon).", "r²SCAN single point with force-theorem magnetic anisotropy, continued from the converged state (10 atoms, 90 k-points, 720-point k-mesh for the non-self-consistent bands, spin-polarised): 38 s on 16 vCPUs (Intel Xeon).", "r²SCAN+SOC single point, 3 runs (10 atoms, 720 k-points, non-collinear): 62 to 64 s each on 16 vCPUs (Intel Xeon), summing to 3.2 min.", "Together these used 63 vCPU-minutes."]}}